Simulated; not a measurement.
{"film": "amorphous InGaZnO₄ (cooled at 270 K/ps)", "defect": "one added H", "method": "Plane-wave PAW DFT in VASP 6.6.1, with the potentials In_d, Ga_d_GW, Zn, O and H, at 450 eV, in a periodic amorphous cell of about 72 metal atoms, made self-consistent at the one k-point (¼, ¼, ¼). Each run begins with a rough one in PBEsol, which in a charged cell gives a BRMIX warning, as it starts from neutral atoms. Every run is a single point at a structure that r²SCAN relaxed in our DFT code, in a cell that a learned potential had quenched. A defect's structure is a minimum from a search about one site. It needn't be the lowest there, nor its charge the stable one. The cell has one defect for about 100 O, and a uniform background cancels any charge. Its O are matched to the perfect film's by the least movement, which also names any vacant site, and a distance from the defect is from the nearest of that site and its H. r²SCAN and LAK are meta-GGAs, and HSE06 is a screened hybrid. A quadrupole coupling, as NMR sees it, is C_Q = eQV_zz/h, where V_zz is the largest principal value in size of the electric field gradient at the nucleus, with the atoms at rest and no spin. η is that tensor's asymmetry, from 0 to 1, and near 1 the sign of C_Q means little. Q is 2.85783 for ²H, −25.58 for ¹⁷O, 772 for ¹¹⁵In, 107 for ⁷¹Ga and 122 for ⁶⁷Zn, in mb (Pyykkö, Mol. Phys. 116, 1328, 2018), the last good to 8%. The cores are frozen, so their polarisation is left out. The atoms described are any H, any hydroxyl's O, the nearest metal to any H on metal and, where electrons are trapped, the nearby metal or pair of metals whose spheres gain most s electrons in r²SCAN. Beside an H, those must also match the metals that hold the electrons in our DFT code. If that leaves no O or no metal, the most changed one is added, which is that within 4 Å whose 1s level the defect moves most, up or down. In, Ga and Zn count as bonded to O within 2.65, 2.35 and 2.5 Å, and to H within 2.45, 2.2 and 2.25, and H to O within 1.3.", "film's_making": "The film is modelled by 8 cubic, periodic and stoichiometric cells of 168 atoms, with no surface and no hydrogen of their own. A learned potential cooled each from a melt, at 270 K/ps from 1,900 to 700 K, at no pressure. r²SCAN relaxed the cells to zero pressure, though a cube keeps a shear stress of about 1 GPa, and aged them: it put a vacancy (neutral, and +2) or a proton at each O, or a hydride beside each metal atom, relaxed, undid that and relaxed again, and kept any form that was over 0.04 eV lower with no O–O or metal–metal bond. A wider search can still find lower ones. A sputtered or ALD film isn't made so, and its structure may differ.", "known_errors": "Against PySCF's r²SCAN with all electrons in 11 small molecules, the gradients at In, Ga and Zn were on average 10 to 12% too small with the usual potentials, and 2 to 4% with semicore ones, which free the next s and p shells. With either they were about 4% too small at O, and 3% too large at H. In four cells of amorphous InGaZnO₄, semicore potentials raised In's by 10%, Ga's by 9% and Zn's by 4%. No value here is corrected for that. In five defects' cells with the usual potentials, a cutoff of 600 eV or four k-points moved an element's in r²SCAN by under 1% on average. No larger cell was tried, and no second code has repeated a film.", "lab_check": "Against seven measured couplings of Zn, Ga and O in crystalline oxides and hydroxides, r²SCAN's median miss was 20%, which misses our bar of 15%, LAK's 20% and HSE06's 18%. r²SCAN's were 20 to 26% too small at three Ga, 43% at the one Zn, and up to 17% too large at three O. With semicore potentials, which we tried afterwards, its median miss was 18%. We found none at In or H, or in a film.", "series": "Quadrupole couplings: added H atoms in amorphous InGaZnO₄ (cooled at 270 K/ps)", "cell": {"name": "cell 6, site 136", "atoms_with_no_defect": "In24 Ga24 Zn24 O96", "side_Å": 12.91, "film's_density_g/cm³": 5.75}, "charge": "−1", "hydrogen_is": "a hydroxyl", "atoms_within_4_Å_of_the_defect_or_described_below,_by_their_numbers_in_this_cell,_xyz_in_Å": "H 168: 0.00 0.00 0.00; O 154: -0.28 0.53 0.76; O 117: -0.52 -1.12 -1.35; Ga 37: 0.85 -0.19 2.05; Ga 28: -1.65 0.48 -1.46; O 155: 2.27 -0.66 1.02; Ga 44: -1.48 -2.11 0.01; Zn 50: 2.63 0.43 -0.47; Ga 43: 1.03 -2.21 -1.33; O 125: -2.82 -0.51 -0.33; O 140: -0.51 1.81 -2.32; O 136: 0.28 -2.99 0.19; O 102: 2.46 -1.14 -1.82; O 163: -2.43 2.12 -0.64; O 86: 0.25 -1.66 2.94; O 107: 2.35 2.14 -1.21; Ga 47: 0.83 2.95 -1.76; O 137: 1.20 1.17 3.22; O 84: -2.18 -2.38 1.69; Zn 58: -1.53 3.35 0.62; O 131: -1.08 2.84 2.47; O 139: -2.27 0.10 -3.24; In 14: -2.04 0.96 3.26; O 161: 0.10 3.96 -0.40; Ga 40: -1.61 -1.64 3.27; Zn 65: -3.76 1.29 0.44", "about_this_form": ["Its H is bonded as at charge +1, and metals nearby trap the two further electrons. Except in Ga-rich films with no In, such forms nearly always lie over their site's form at +1 in HSE06, even with the Fermi level at the conduction edge.", "The film doesn't go back once this defect is undone, so its changes include a lasting rearrangement."], "nuclei": [{"nucleus": "²H of atom 168", "is": "a hydroxyl's H", "neighbours_(and_how_many_O_each_metal_has)": "nearest O at 0.974 and 1.82 Å; its O has Ga at 1.86 Å (4 O)", "C_Q_MHz": {"r²SCAN": 0.263, "LAK": 0.261, "HSE06": 0.265}, "η": {"r²SCAN": 0.12, "LAK": 0.12, "HSE06": 0.12}}, {"nucleus": "¹⁷O of atom 154", "is": "a hydroxyl's O", "neighbours_(and_how_many_O_each_metal_has)": "Ga at 1.86 Å (4 O); H at 0.974 Å", "from_the_defect_Å": 0.97, "in_the_perfect_film": "Ga at 1.84 Å (4 O), Ga at 1.91 Å (6 O), Zn at 2.08 Å (4 O)", "moved_from_there_Å": 0.67, "in_the_perfect_film_in_r²SCAN": {"C_Q_MHz": -3.94, "η": 0.98}, "C_Q_MHz": {"r²SCAN": -6.19, "LAK": -6.4, "HSE06": -6.28}, "η": {"r²SCAN": 0.92, "LAK": 0.83, "HSE06": 0.94}}, {"nucleus": "¹¹⁵In of atom 14", "is": "a metal with a share of the trapped electrons", "neighbours": "O at 2.07, 2.09 and 2.26 Å; nearest metal Ga at 2.63 Å", "from_the_defect_Å": 3.97, "in_the_perfect_film": "O at 2.02, 2.03, 2.09, 2.22 and 2.32 Å; nearest metal Ga at 2.93 Å", "moved_from_there_Å": 0.3, "s_electrons_gained_in_r²SCAN": 0.17, "in_the_perfect_film_in_r²SCAN": {"C_Q_MHz": 216, "η": 0.51}, "C_Q_MHz": {"r²SCAN": 416, "LAK": 417, "HSE06": 437}, "η": {"r²SCAN": 0.92, "LAK": 0.95, "HSE06": 0.94}}, {"nucleus": "⁷¹Ga of atom 40", "is": "a metal with a share of the trapped electrons", "neighbours": "O at 1.83, 1.86 and 1.89 Å; nearest metal In at 2.63 Å", "from_the_defect_Å": 3.99, "in_the_perfect_film": "O at 1.82, 1.83, 1.89 and 1.89 Å; nearest metal In at 2.93 Å", "moved_from_there_Å": 0.56, "s_electrons_gained_in_r²SCAN": 0.06, "in_the_perfect_film_in_r²SCAN": {"C_Q_MHz": 31.4, "η": 0.29}, "C_Q_MHz": {"r²SCAN": 9.1, "LAK": -10.0, "HSE06": 9.4}, "η": {"r²SCAN": 0.96, "LAK": 0.92, "HSE06": 0.98}}], "other_atoms_within_4_Å": {"columns": "the atom (and its neighbours), its distance from the defect in Å, C_Q in MHz in the perfect film in r²SCAN, the same here in r²SCAN, LAK and HSE06, and η here in r²SCAN", "rows": ["O 117 (Ga3) 1.82 3.86 4.28 4.06 4.44 0.60", "Ga 37 (4 O) 2.22 18.9 10.2 10.5 10.5 0.41", "Ga 28 (5 O, was 6 O) 2.25 -5.7 17.2 17.3 17.6 0.65", "O 155 (InGaZn) 2.58 4.36 4.25 3.93 4.43 0.43", "Ga 44 (5 O) 2.58 18.3 -21.5 -21.7 -22.4 0.76", "Zn 50 (4 O) 2.70 28.4 -30.0 -30.1 -31.5 0.54", "Ga 43 (4 O) 2.78 21.4 27.6 27.5 28.4 0.62", "O 125 (InGa2Zn) 2.88 3.84 -3.44 -3.20 -3.66 0.67", "O 140 (Ga2Zn2) 2.99 -3.18 -3.47 -3.31 -3.63 0.50", "O 136 (InGa2) 3.01 5.35 5.66 5.28 5.88 0.17", "O 102 (InGa2Zn) 3.26 -3.53 -3.92 -3.75 -4.06 0.83", "O 163 (GaZn3) 3.29 2.18 2.61 2.39 2.72 0.45", "O 86 (Ga3, was InGa2) 3.38 6.08 5.61 5.27 5.78 0.34", "O 107 (InGaZn) 3.40 5.14 5.12 4.72 5.34 0.71", "Ga 47 (4 O) 3.54 12.6 11.5 11.4 12.0 0.85", "O 137 (Ga2Zn) 3.63 5.26 3.82 3.61 3.97 0.82", "O 84 (InGa2) 3.64 5.27 5.29 4.92 5.55 0.32", "Zn 58 (4 O) 3.74 13.7 13.3 13.3 13.5 0.45", "O 131 (In2GaZn) 3.92 2.47 -1.94 -1.86 -2.02 0.87", "O 139 (Ga2Zn2) 3.95 2.38 2.62 2.52 2.71 0.16", "O 161 (Ga2Zn) 3.98 5.32 4.97 4.64 5.14 0.26", "Zn 65 (4 O) 4.00 35.4 36.9 37.5 37.6 0.40"]}, "run_times": ["r²SCAN ground state, with core levels and field gradients, in VASP, 2 runs (168 to 169 atoms): 600 to 670 s each on 16 vCPUs (AMD EPYC, Intel Xeon).", "LAK ground state, with core levels and field gradients, in VASP (169 atoms): 969 s on 16 vCPUs (AMD EPYC).", "HSE06 ground state, with core levels and field gradients, in VASP (169 atoms): 3,181 s on 16 vCPUs (Intel Xeon)."]}